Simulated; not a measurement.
{"formula": "RuSi", "space_group": "P2_13", "property": "a dopant's or impurity's charge states, levels and formation energy", "of": {"defect": "interstitial O"}, "series": ["Guests between the atoms in RuSi (P2_13)", "O between the atoms in different crystals"], "results": {"r²SCAN": {"method": {"name": "r²SCAN supercell at one k-point, searched from several starting structures in PBEsol, corrected for its size, and set against HSE06's band edges, with the energies of the states that are stable or nearly so from a larger supercell of 160 atoms at four k-points", "program": "VASP 6.6.1 for the supercells and the alignment of the band edges, and our DFT code for the host's permittivities, gap in HSE06 and competing phases, with our own scripts for the search, the relaxations and the size correction", "known_error": "As it's run here, against 10 measured levels of interstitials (all in Si or Ge), this method was 0.08 eV off on average, or 7% of the gap (18% at worst), where guessing mid-gap is 27% off. Any that it didn't find in the gap (2) count as at its edge. That passed our mark. For impurities of all sorts it missed our pass mark in Ge, since it lacked over a fifth of the levels and it often mistook the change from one guest to another: 29 levels were 24% of the gap off on average, and mostly too high. The tests of the method as it's run here weren't blind: the calculation, and our rules for which values count, were refined after results on those cases had been seen, though nothing was fitted to them. Formation energies were checked only for 8 interstitial 3d metals in Si, and were 0.43 eV (16%) from measured ones on average, and mostly too low.", "formation_energies": "They are VASP's, all raised by 0.03 eV, which is our DFT code's difference from it on single points at a charge of 0, each with its own elements. That is because VASP's PAW files here are lighter."}, "values": {"host_band_gap_in_HSE06_eV": 0.74, "stable_charges": [0], "further_charges_may_be_stable": true, "transition_levels": [], "formation_energy_with_fermi_level_at_valence_band_top_eV": {"0": 4.68}, "formation_energy_with_fermi_level_in_mid_gap_eV": 4.68, "growth_for_these_energies": {"favours_the_defect": "most", "chemical_potentials_from_elements_at_0_K_eV": {"O": -3.87}, "in_equilibrium_with": ["elemental Ru", "solid SiO₂ from the Materials Project"]}}, "bader_charges": {"method": "Bader's partition of r²SCAN's density in our DFT code, on VASP's structures and spins, in units of e. They are usually much smaller than formal charges.", "by_the_cell's_charge": {"0": {"guest": -1.53, "nearest_neighbours": [{"element": "Ru", "count": 2, "mean_charge": -0.59, "in_the_perfect_crystal": -0.77}, {"element": "Si", "count": 2, "mean_charge": 1.18, "in_the_perfect_crystal": 0.77}]}}}, "second_code": {"method": "Our DFT code repeated the stable states in r²SCAN as single points on VASP's structures and spins, with its own PAW files and its own energies of the elements. It then searched each for a lower electronic state, with the spin free and the atoms held. The structures, the band edges, any change in a larger supercell and any hydrogen-like estimate are taken from the first calculation, so those aren't checked.", "formation_energy_from_the_elements_in_mid_gap": {"VASP_eV": 0.78, "dft_eV": 0.81, "difference_as_percent": 3.5}, "search_by_charge": {"0": "It found no state more than 0.05 eV lower."}}}, "HSE06": {"method": {"name": "HSE06 supercell at one k-point, with the atoms relaxed from where r²SCAN left them after a search in PBEsol, and corrected for its size, with r²SCAN's changes of energy in a larger supercell of 160 atoms at four k-points", "program": "Our DFT code, after the semilocal runs in VASP 6.6.1, with our own scripts for the search, the relaxations and the size correction", "known_error": "As it's run here, against 9 measured levels of interstitials (all in Si or Ge), this method was 0.13 eV off on average, or 12% of the gap (28% at worst), where guessing mid-gap is 26% off. Any that it didn't find in the gap (2) count as at its edge. That missed our pass mark, since it lacked over a fifth of the levels. It gave no value for 1 more. For impurities of all sorts it missed our pass mark in Ge, since it lacked over a fifth of the levels and it often mistook the change from one guest to another: 30 levels were 24% of the gap off on average, and mostly too high. The tests of the method as it's run here weren't blind: the calculation, and our rules for which values count, were refined after results on those cases had been seen, though nothing was fitted to them."}, "values": {"host_band_gap_eV": 0.74, "stable_charges": [0], "further_charges_may_be_stable": true, "transition_levels": []}}, "DD-RSH-CAM": {"method": {"name": "DD-RSH-CAM supercell at one k-point, with the atoms relaxed from where r²SCAN left them after a search in PBEsol, and corrected for its size, with r²SCAN's changes of energy in a larger supercell of 160 atoms at four k-points", "program": "Our DFT code, after the semilocal runs in VASP 6.6.1, with our own scripts for the search, the relaxations and the size correction", "known_error": "As it's run here, against 9 measured levels of interstitials (all in Si or Ge), this method was 0.23 eV off on average, or 20% of the gap (54% at worst), and mostly too high, where guessing mid-gap is 26% off. Any that it didn't find in the gap (2) count as at its edge. That missed our pass mark, since it lacked over a fifth of the levels. It gave no value for 1 more. For impurities of all sorts it missed our pass mark in Ge, since it lacked over a fifth of the levels and it often mistook the change from one guest to another: 30 levels were 23% of the gap off on average, and mostly too high. The tests of the method as it's run here weren't blind: the calculation, and our rules for which values count, were refined after results on those cases had been seen, though nothing was fitted to them."}, "values": {"host_band_gap_eV": 0.47, "stable_charges": [0], "further_charges_may_be_stable": true, "transition_levels": []}}}, "agreement": "The functionals r²SCAN, HSE06 and DD-RSH-CAM agree that this defect stays neutral, with no donor or acceptor level. Further charges may be stable in each. These results aren't independent: the hybrids start from r²SCAN's structures and spins, or from each other's, and try no other charge, and r²SCAN takes HSE06's band edges.", "formation_energy_from_the_elements_in_mid_gap": {"about": "The guest comes from its element at 0 K, and any atom that it replaces returns to its own, so no compound limits their chemical potentials. The Fermi level is in the middle of HSE06's gap, and each method has its own lowest charge there. The elements have r²SCAN's structures and magnetic orders in each method, but for weak moments and moves worth under 0.05 eV, and any change that r²SCAN found in a larger supercell is added in each. Unless it's noted otherwise, the r²SCAN and rev-vdW-DF2 values are VASP's, shifted by our DFT code's difference from it on single points in r²SCAN. The HSE06 value comes from the same code and supercells as its levels, with no dispersion forces. The rev-vdW-DF2 value comes from single points in VASP on r²SCAN's structures and spins, at each charge within 0.5 eV of the lowest in r²SCAN. HSE06's and rev-vdW-DF2's formation energies haven't been checked against measurements.", "r²SCAN": {"program": "VASP, shifted towards our DFT code", "charge": 0, "energy_eV": 0.81}, "HSE06": {"program": "our DFT code", "charge": 0, "energy_eV": 1.07, "by_charge_with_fermi_level_at_valence_band_top_eV": {"0": 1.07}}, "rev-vdW-DF2": {"program": "VASP, shifted towards our DFT code", "charge": 0, "energy_eV": 0.7}, "agreement": {"on_the_sign": "they agree", "spread_eV": 0.37, "spread_as_percent_of_the_mean_size": 43}}, "explaining_quantities": {"about": "These are for the first supercell, and the charges that came out stable, except those whose energy is only an estimate. Each functional relaxes from the last one's structure, and stops once it's predicted to gain under 8 meV more (16 in r²SCAN, after its first step), so distances may be a few hundredths of an Å off its own minimum, or still the last one's. One k-point can split bonds that should be equal, by as much as 6% for a soft centre in a narrow gap, and so a splitting of that size doesn't show a real distortion. A guest's move off its site may be false too. Orbitals are Kohn–Sham ones at the supercell's one k-point, which misses the band edges, and count from that functional's own valence-band top with no correction for the cell's charge, so they aren't transition levels. The nearest atoms needn't all be bonded.", "host_band_edges_on_r²SCAN's_structure_with_the_mean_potentials_aligned": {"r²SCAN": {"valence_band_top_eV": 0.0, "conduction_band_bottom_eV": 0.29}, "HSE06": {"valence_band_top_eV": -0.31, "conduction_band_bottom_eV": 0.43}}, "host_static_permittivity_in_r²SCAN_principal_values": [49.6, 49.6, 49.6], "r²SCAN": {"moments_and_shares": "within VASP's atomic spheres", "by_charge": {"0": {"nearest_atoms_Å": {"Si": [1.72, 1.83], "Ru": [2.0, 2.0]}, "largest_move_of_a_host_atom_Å": 0.42, "the_cell's_moment_μB": 0, "highest_filled_orbital": {"eV": -0.08, "percent_on_the_guest": 0}, "lowest_empty_orbital": {"eV": 0.28, "percent_on_the_guest": 0}}}}, "HSE06": {"moments_and_shares": "Hirshfeld's and Voronoi's, in our DFT code", "by_charge": {"0": {"nearest_atoms_Å": {"Si": [1.71, 1.83], "Ru": [1.98, 1.99]}, "largest_move_of_a_host_atom_Å": 0.4, "the_cell's_moment_μB": 0, "highest_filled_orbital": {"eV": -0.17, "percent_on_the_guest": 0}, "lowest_empty_orbital": {"eV": 0.73, "percent_on_the_guest": 0}}}}, "DD-RSH-CAM": {"moments_and_shares": "Hirshfeld's and Voronoi's, in our DFT code", "by_charge": {"0": {"nearest_atoms_Å": {"Si": [1.71, 1.82], "Ru": [1.99, 1.99]}, "largest_move_of_a_host_atom_Å": 0.4, "the_cell's_moment_μB": 0, "highest_filled_orbital": {"eV": -0.12, "percent_on_the_guest": 0}, "lowest_empty_orbital": {"eV": 0.45, "percent_on_the_guest": 0}}}}}, "structure": {"host": {"relaxed_in": "r²SCAN", "relaxed_by": "our DFT code", "cell": {"a": 4.705}, "sites": [["Ru", "4a", 0.1206, 0.1206, 0.1206], ["Si", "4a", 0.4124, 0.4124, 0.4124]], "starting_structure": "a calculated one from the Materials Project"}, "defect_in_r²SCAN": {"supercell_vectors_Å": [[0.0, -4.705, -9.41], [-9.41, 0.0, 4.705], [-4.705, 9.41, 0.0]], "the_16_nearest_atoms_from_the_guest_by_charge_Å": {"0": [["Si", 1.18, -1.02, -0.72], ["Si", -0.57, 0.16, 1.73], ["Ru", -1.77, 0.22, -0.91], ["Ru", 1.02, 1.69, 0.35], ["Ru", 2.02, -0.87, 1.6], ["Si", -1.47, -2.28, 0.16], ["Si", -1.44, 2.45, 0.16], ["Ru", -0.51, -2.13, -2.07], ["Si", -0.65, 0.1, -3.04], ["Si", 1.77, 1.7, -2.14], ["Ru", 3.15, 0.27, -0.82], ["Ru", -2.79, -0.82, 1.55], ["Ru", 0.79, -3.21, 0.3], ["Ru", -0.45, 2.63, -2.01], ["Ru", -0.43, -2.04, 2.65], ["Si", 1.82, 1.72, 2.58]]}}}, "notes": {"on all the methods": ["Charges from 0 to −2 were calculated, in a supercell of 72 atoms whose images lie 10.5 Å apart. There, at one mean-value k-point, away from Γ, VASP relaxed 28 defect structures with PBEsol, and then, with r²SCAN, the best at each charge that the defect held. A relaxation stops, often at its first step in the second functional, once it is predicted to gain under 4 meV more in the first or 8 meV in the second (16 after its first step), and that gain is counted. One that runs out of steps may have up to 50 meV left. The size correction (after Kumagai and Oba) uses a static permittivity of 50. Across a direct gap of only 0.43 eV that permittivity may be too large, and so the correction too small. Of the structures in PBEsol, 12 began from random places, at a charge of 0. Where PBEsol left other forms near the best there, the lowest few were relaxed in r²SCAN too. Last, one in PBEsol began from the best structure of a nearby charge. That stage found no clearly lower state that is counted.", "No run was made at a positive charge, since the search stops where PBEsol shows no level of the defect's own for more holes, so such a state isn't ruled out.", "Only its likeliest places and some random ones were calculated, so a lower one may have been missed.", "A guest that takes a host atom's site, and leaves that atom between the others, can count as this defect too, but the search often misses such forms. The values aren't compared with those of the two as separate defects, which may cost less.", "Only the nearest neighbours are listed, so longer bonds may be left out.", "Every value leaves out spin–orbit coupling, which in r²SCAN narrows the host's gap by 0.07 eV (25%).", "The host was relaxed with its symmetry kept. On a coarser k-mesh that both codes took, VASP's gap with the supercell's PAW files differs from our DFT code's in HSE06 by −0.002 eV (−0.3%), and in DD-RSH-CAM by −0.002 eV (−0.4%).", "DD-RSH-CAM's share of exact exchange comes from the electronic permittivity in r²SCAN, and wasn't made self-consistent. Fitted to the screening in the random-phase approximation on r²SCAN's bands, its inverse range is 1.54 Å⁻¹.", "The search can still miss a lower structure. In 91 settled defects of a random sample, twelve further random starting structures at each charge that they held lowered the least energy at some Fermi level by over 0.1 eV in 11, in r²SCAN's first supercell. The median of those falls was 0.4 eV (17% of the gap), and the largest 1.9 eV. Counting unstable charges too, 27 of 424 states fell by over 0.1 eV. This record's values include no such further random structures.", "To scale any error here, 0.1 eV is 13% of this crystal's gap in HSE06. The tests and other runs of ours that the methods' notes cite mostly used earlier builds of the programs."], "on r²SCAN": ["Aligned by the mean electrostatic potential, HSE06's valence-band top lies 0.31 eV below r²SCAN's, and its conduction-band bottom 0.14 eV above r²SCAN's, whose gap is 0.29 eV with the supercell's settings. Unless it is said below, a deep level stays put while those edges move, so its depth changes by that edge's shift.", "With r²SCAN, VASP also relaxed the states that are stable or nearly so in a larger supercell, of 160 atoms whose images lie 14.1 Å apart, and corrected them likewise. That changed their energies by +0.03 eV at 0. In that cell they and the perfect crystal were last relaxed with four k-points in place of one, which by itself changed their energies by up to 0.02 eV. The results include those changes, while the structures are the first cell's. Any other charge takes the change of the nearest one that was repeated. Counting from the valence-band top, the first cell alone gave no level in the gap.", "The defect is neutral at every Fermi level, with no level in the gap.", "At a charge of 0, it has 2 Si at 1.72 to 1.83 Å and 2 Ru at 2.00 Å.", "From its element at 0 K, whatever else that would form, it costs 3.87 eV less.", "With the Fermi level at the valence-band top, the formation energy is 7.49 eV at a charge of −2. By these runs that charge is never stable, and in a larger cell the defect may not keep it.", "O₂ is taken as no richer than at 1000 K and 1 bar, and all else is at 0 K.", "The chemical potentials rest on energies at 0 K in r²SCAN, by our DFT code, of the elements, the host and any competing phases, each relaxed within its symmetry and searched for lower magnetic states in small cells. Those phases were picked from lists of known and predicted crystals by earlier calculations and learned potentials' estimates, so one may have been missed. Unmeasured cells that seem to be only the host with a little of the guest weren't counted."], "on HSE06": ["Our DFT code then relaxed the perfect cell and two of the defect's structures in HSE06, on the same lattice. The perfect cell's atoms moved by up to 0.02 Å, which gained 0.09 eV, and the defect's structures were given the same moves beforehand. The valence-band top and the gap of 0.74 eV are HSE06's by our DFT code for the crystal's own cell, whose atoms were relaxed likewise, but on a k-mesh and with its symmetry kept. That hardly changed the gap.", "At each structure's end our DFT code searched for a lower electronic state, with the net spin free. The atoms were held in that search, so it can miss a state that is lower only once they have moved. For the states that count it found none more than 0.03 eV lower.", "With r²SCAN, VASP also relaxed the states that are stable or nearly so in a larger supercell, of 160 atoms whose images lie 14.1 Å apart, and corrected them likewise. That changed their energies by +0.03 eV at 0. In that cell they and the perfect crystal were last relaxed with four k-points in place of one, which by itself changed their energies by up to 0.02 eV. HSE06 wasn't run in that cell, and its energies at those charges are given the same changes. Any other charge takes the change of the nearest one that was repeated.", "The defect is neutral at every Fermi level, with no level found in the gap. No positive state was found to be stable in the gap. No negative state was found to be stable in the gap.", "Counting from the valence-band top, the study from r²SCAN's energies, in the same gap, has no level in the gap.", "At a charge of 0, it has 2 Si at 1.71 to 1.83 Å and 2 Ru at 1.98 Å.", "The defect's own relaxation in HSE06 gained 0.04 eV at 0 and 0.07 eV at −2."], "on DD-RSH-CAM": ["Our DFT code then relaxed the perfect cell and two of the defect's structures in DD-RSH-CAM, on the same lattice. The perfect cell's atoms moved by up to 0.01 Å, which gained 0.03 eV, and the defect's structures were given the same moves beforehand. The valence-band top and the gap of 0.47 eV are DD-RSH-CAM's by our DFT code for the crystal's own cell, whose atoms were relaxed likewise, but on a k-mesh and with its symmetry kept. That hardly changed the gap. DD-RSH-CAM's share of exact exchange falls from 100% at short range to 3% at long range, which is the inverse of the crystal's electronic permittivity, and is half way between at 0.3 Å. Where a band edge is made of d levels whose shell isn't full, DD-RSH-CAM's gap can be far too wide: by 1 to 3 eV in the monoxides from MnO to NiO (Liu et al., 2020, J. Phys.: Condens. Matter 32, 015502). In our tests it is 0.7 eV too wide in TiO₂, whose shell is empty, and in LiCoO₂, whose cobalt has no moment, it is 6.5 eV where HSE06 gives 4.2.", "At each structure's end our DFT code searched for a lower electronic state, with the net spin free. The atoms were held in that search, so it can miss a state that is lower only once they have moved. For the states that count it found none more than 0.03 eV lower.", "With r²SCAN, VASP also relaxed the states that are stable or nearly so in a larger supercell, of 160 atoms whose images lie 14.1 Å apart, and corrected them likewise. That changed their energies by +0.03 eV at 0. In that cell they and the perfect crystal were last relaxed with four k-points in place of one, which by itself changed their energies by up to 0.02 eV. DD-RSH-CAM wasn't run in that cell, and its energies at those charges are given the same changes. Any other charge takes the change of the nearest one that was repeated.", "The defect is neutral at every Fermi level, with no level found in the gap. No positive state was found to be stable in the gap. No negative state was found to be stable in the gap.", "Counting from the valence-band top, the study from r²SCAN's energies, in HSE06's gap of 0.7 eV, has no level in the gap.", "At a charge of 0, it has 2 Si at 1.71 to 1.82 Å and 2 Ru at 1.99 Å.", "The defect's own relaxation in DD-RSH-CAM gained 0.03 eV at 0 and 0.04 eV at −2."]}, "run_times": ["HSE06 single point, with a search for lower states, in our DFT code (72 atoms): 1,705 s on 8 vCPUs (Intel Xeon).", "HSE06 relaxation, with a search for lower states, in our DFT code, 3 runs (72 to 73 atoms): 472 to 3,665 s each on 8 vCPUs (AMD EPYC, Intel Xeon).", "HSE06 band edges of the host in our DFT code, 2 runs (8 atoms): 19 to 32 s each on 16 vCPUs (AMD EPYC).", "HSE06 relaxation of the host's own cell in our DFT code (8 atoms): 15 s on 8 vCPUs (AMD EPYC).", "DD-RSH-CAM single point, with a search for lower states, in our DFT code (72 atoms): 2,291 s on 8 vCPUs (Intel Xeon).", "DD-RSH-CAM relaxation, with a search for lower states, in our DFT code, 3 runs (72 to 73 atoms): 902 to 4,827 s each on 8 vCPUs (Intel Xeon).", "DD-RSH-CAM band edges of the host in our DFT code, 2 runs (8 atoms): 22 to 37 s each on 16 vCPUs (AMD EPYC, Intel Xeon).", "DD-RSH-CAM relaxation of the host's own cell in our DFT code (8 atoms): 20 s on 8 vCPUs (AMD EPYC).", "HSE06 single point of a reference in our DFT code (2 atoms): 10 s on 8 vCPUs (AMD EPYC).", "r²SCAN single point, with a search for lower states, in our DFT code, 2 runs (72 to 73 atoms): 153 to 204 s each on 8 vCPUs (AMD EPYC, Intel Xeon).", "r²SCAN single point of a reference in our DFT code (2 atoms): 9 s on 8 vCPUs (AMD EPYC)."]}